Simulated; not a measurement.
{"formula": "BaHf2O5", "space_group": "C2/m", "property": "point defect", "of": {"defect": "interstitial H"}, "method": {"name": "HSE06 supercell at one k-point, with the atoms held where r²SCAN left them after a search in PBEsol, and corrected for its size", "program": "VASP 6.6.1, with our DFT code for the band gap and the permittivities, and pydefect 0.10.1 for the correction", "known_error": "Hydrogen's levels were 0.09 eV from measured ones on average in eight semiconductors, though in wide gaps it came out deep where a shallow state is also seen."}, "notes": ["Charges from +1 to −1 were calculated, in a supercell of 72 atoms whose images lie 9.8 Å apart. There, at one mean-value k-point, away from Γ, VASP relaxed eleven defect structures with PBEsol, and then, with r²SCAN, the best at each charge that the defect held. A relaxation stops, often at its first step in the second functional, once it is predicted to gain under 4 meV more in the first or 8 meV in the second, and that gain is counted. One that runs out of steps may have up to 50 meV left. The size correction (after Kumagai and Oba) uses a static permittivity of 19 to 35 by axis.", "VASP then ran HSE06 on four of the defect's structures and on the perfect cell, with the atoms held. Those are the states that were stable in r²SCAN or might become so, and the hybrid hasn't tested any other charge. The valence-band top is the perfect cell's highest level, moved by r²SCAN's step from its k-point to the true top, and the gap of 5.1 eV is HSE06's by our DFT code. These values leave out spin–orbit coupling, which hardly changes the ground state's gap.", "Only its likeliest places were calculated, so a lower one may have been missed. Only the nearest neighbours are listed, so longer bonds may be left out.", "The remaining notes are on the crystal's structure and ground state.", "The gap in r²SCAN is typically 20 to 30% too narrow, by our tests."], "caution": "Some of these results are doubtful; see the notes after them.", "values": {"host_band_gap_eV": 5.11, "stable_charges": [1, -1], "transition_levels": [{"charges": "+1/-1", "above_valence_band_eV": 3.89, "below_conduction_band_eV": 1.22}]}, "structure": {"cell": {"a": 18.239, "b": 4.098, "c": 9.808, "beta": 102.3}, "sites": [["Ba", "2a", 0, 0, 0], ["Ba", "4i", 0.1484, 0, 0.4995], ["Hf", "4i", 0.2919, 0, 0.1292], ["Hf", "4i", 0.3421, 0, 0.8177], ["Hf", "4i", 0.462, 0, 0.2918], ["O", "2d", 0, 0.5, 0.5], ["O", "4i", 0.0379, 0, 0.7226], ["O", "4i", 0.1765, 0, 0.1612], ["O", "4i", 0.2371, 0, 0.8993], ["O", "4i", 0.297, 0, 0.6213], ["O", "4i", 0.3501, 0, 0.3193], ["O", "4i", 0.3872, 0, 0.0605], ["O", "4i", 0.4489, 0, 0.8077]], "relaxed_in": "r²SCAN", "starting_structure": "a guess, made by putting other elements into another crystal's structure, and relaxing or resizing it with learned potentials"}, "ground_state": {"method": "r²SCAN", "program": "our DFT code", "energy_above_hull_meV_per_atom": 93, "magnetic_order": "none"}, "notes_on_the_results": {"notes": ["As the Fermi level rises through the gap, the defect's charge goes from +1 to −1. (+1/−1) lies 3.89 eV above the valence-band top and 1.22 eV below the conduction-band bottom. It takes more than one electron at once (negative U), and there the charge 0 lies 0.96 eV higher.", "Counting from the valence-band top, the study from r²SCAN's energies, in the same gap, has (+1/−1) at 3.79 eV.", "At a charge of +1, it has 1 O at 0.98 Å. At a charge of −1, it has 1 Hf at 1.94 Å, 2 O at 2.21 to 2.30 Å and 1 Ba at 2.49 Å.", "HSE06 often makes so wide a gap too narrow, by a few tenths of an eV or, in the widest, by over 2 eV, so levels may lie further from one edge or both than is given, and one just inside the true gap may be missed."]}, "run_times": {"this_property": ["Our DFT code, r²SCAN single point (24 atoms, 24 k-points): 13 s on 4 vCPUs (AMD EPYC).", "Our DFT code, HSE06 single point with band energies (24 atoms, 25 k-points, bands at 2 k-points): 3.7 min on 16 vCPUs (Intel Xeon).", "Our DFT code, r²SCAN single point with band energies (24 atoms, 60 k-points, bands at 4 k-points): 11 s on 16 vCPUs (AMD EPYC).", "Our DFT code, r²SCAN DFPT Γ-point phonons, permittivity and Born charges with their ground state (24 atoms, 24 k-points, further k-points of its own for the field's response): 95 s on 16 vCPUs (AMD EPYC).", "pydefect, finite-size charge corrections, 16 runs: 2 to 3 s each on 4 vCPUs (AMD EPYC), summing to 41 s.", "Its runs, timed or not, include those on the perfect crystal, and the semilocal search for the defect's structures."]}}